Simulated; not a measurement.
{"formula": "CoAlF5", "space_group": "C2/m", "property": "surface energy and band edges", "of": {"face": "(1 1 0)", "terminations": ["F, with Co at 0.98 Å beneath it as cut", "F, with AlF at 1.14 Å beneath it as cut"]}, "method": {"name": "r²SCAN+U (U = 2.3 eV on Co) on a slab", "program": "dft"}, "notes": ["The cut breaks 5.9 Al–F (1.82 Å) and 5.9 Co–F (1.94 Å) bonds per nm², for the two new faces together.", "The slab's two sides differ, so its energy and stress are their means, and any pair of numbers is in the order of the terminations.", "In the slab, the orbitals that have a U started from the crystal's own filling. The free atoms were slightly shaken. The outer ions' other fillings weren't searched, and one may lie lower.", "The slab is bare and stoichiometric. A learned potential (PET-OMat) chose its cut and starting positions, from which r²SCAN+U relaxed it, with its middle held.", "The remaining notes are on the crystal's structure and ground state.", "The crystal's structure is within 0.1 Å of space group Immm.", "In our tests on five chlorides and bromides, the gap in r²SCAN with a U was up to 1.5 eV too narrow. We have tested no fluoride, whose gap may be several eV too narrow.", "r²SCAN+U can choose the wrong magnetic order, or give one to a crystal that really has none.", "With a U, an order of the d orbitals can distort a crystal far more than it really does."], "caution": "Some of these results are doubtful; see the notes after them.", "values": {"mean_surface_energy_J_per_m2": null, "ionisation_energy_eV": null, "electron_affinity_eV": null}, "structure": {"cell": {"a": 8.196, "b": 6.183, "c": 3.532, "beta": 114.7}, "sites": [["Co", "2a", 0, 0, 0], ["Al", "2d", 0, 0.5, 0.5], ["F", "2b", 0, 0.5, 0], ["F", "4h", 0, 0.2049, 0.5], ["F", "4i", 0.2604, 0, 0.2678]], "relaxed_in": "r²SCAN+U (U = 2.3 eV on Co)", "starting_structure": "a calculated one from the Materials Project", "slab": {"atoms": 42, "thickness_A": 14.3, "surface_cell": {"a": 5.13, "b": 7.06, "gamma": 70.5}}}, "ground_state": {"method": "r²SCAN+U", "program": "dft", "energy_above_hull_meV_per_atom": 54, "magnetic_order": "antiferromagnetic"}, "notes_on_the_results": {"notes": ["The slab, or the cell that it's set against, may not have kept the crystal's state of spins and orbitals. So its figures are unreliable, and none is given as a value.", "The remaining notes are on the crystal's structure and ground state.", "The crystal's relaxation began in space group Immm with 7 atoms in the primitive cell, and didn't keep that symmetry.", "Another structure of this formula, one built by analogy in space group Cmcm, lies 14 meV per atom below the crystal."], "on_the_method": {"known_error": "None applies, since it gives no value."}}, "run_times": {"this_property": ["The learned potential PET-OMat, first guess at the structure, which DFT may not use (14 atoms): 10 s on 4 vCPUs (AMD EPYC).", "The learned potential PET-OMat, screening and relaxations of candidate slabs, 4 runs: from 82 s (at most 96 atoms, 1 face) to 11 min (at most 96 atoms, 13 faces) on 16 vCPUs (AMD EPYC), summing to 21 min.", "r²SCAN+U relaxation in a fixed cell, 6 runs (spin-polarised): from 15 s (14 atoms, 64 k-points, 5 steps) to 12 min (56 atoms, 6 k-points, cell with vacuum, 8 steps) on 16 vCPUs, summing to 32 min.", "r²SCAN+U single point, 3 runs (14 atoms, spin-polarised): from 19 s to 40 s (both of those: 72 k-points) on 4 vCPUs (Intel Xeon), summing to 88 s.", "r²SCAN+U single point, 4 runs (spin-polarised, cell with vacuum): from 25 s (42 atoms, 12 k-points) to 5.2 min (70 atoms, 12 k-points) on 16 vCPUs, summing to 7.0 min.", "r²SCAN+U single point with band energies, 2 runs (14 atoms, bands at 1 k-point, spin-polarised): 13 s (45 k-points) and 14 s (48 k-points) on 4 vCPUs (Intel Xeon).", "HSE06 single point with band energies (14 atoms, 45 k-points, bands at 1 k-point, spin-polarised): 16 s on 16 vCPUs (AMD EPYC).", "Together these used 16 vCPU-hours.", "These runs were for 3 cuts of its faces together."]}}